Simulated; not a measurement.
{"formula": "Ca2WO5", "space_group": "C2", "property": "Bader charges", "method": {"name": "r²SCAN, with Bader's analysis of the density", "program": "our DFT code", "known_error": "In our tests on over 100 crystals, our DFT code's and VASP's mean charges of an element differed by 0.01 e in the median, and by about 0.3 e at most, in perchlorates, where our DFT code's match a calculation with all the electrons."}, "notes": ["Sites are numbered by element in the order of the structure's list, and are given only where an element's atoms differ by 0.05 e or more.", "A Bader charge is not an oxidation state: in a salt it's usually smaller, and in an alloy it also counts how the atoms share the space.", "Our own script averages the atoms' charges, and gives any maximum of the density on a bond between two like atoms of a non-metal or metalloid to those atoms.", "The values leave out spin–orbit coupling.", "The remaining notes are on the crystal's structure and ground state.", "In a wide-gap oxide of Ti, V, Nb, Ta, Mo or W, the gap in r²SCAN is typically 0 to 15% below the measured edge of absorption, by our tests."], "caution": "The crystal's structure or ground state is in some doubt; see the notes after the results.", "structure": {"cell": {"a": 10.57, "b": 4.236, "c": 6.498, "beta": 124.25}, "sites": [["Ca", "4c", 0.1922, 0, 0.7394], ["W", "2a", 0, 0.0603, 0], ["O", "2a", 0, 0.4826, 0], ["O", "4c", 0.0452, 0.9809, 0.3191], ["O", "4c", 0.2107, -0.0008, 0.125]], "relaxed_in": "r²SCAN", "starting_structure": "a calculated one from the Alexandria database"}, "values": {"mean_charges_e": {"Ca": 1.61, "W": 3.08, "O": -1.26}, "charges_of_unlike_sites_e": {"O1": -1.16, "O2": -1.27, "O3": -1.31}, "mean_basin_volumes_Å3": {"Ca": 12.8, "W": 9.1, "O": 17.0}}, "ground_state": {"method": "r²SCAN", "program": "our DFT code", "energy_above_hull_meV_per_atom": 71, "magnetic_order": "none"}, "notes_on_the_results": {"notes": ["The remaining notes are on the crystal's structure and ground state.", "Another structure of this formula, one from the Materials Project in space group P2_1/c, lies 29 meV per atom below the crystal."]}, "run_times": {"this_property": ["Our DFT code, r²SCAN single point with Bader charges (8 atoms, 360 k-points): 26 s on 4 vCPUs (AMD EPYC)."]}}